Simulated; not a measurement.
{"formula": "PtPb", "space_group": "P6_3/mmc", "property": "relaxed structure and ground state", "method": {"name": "r²SCAN0", "program": "dft", "in_general": "The crystal is relaxed with density functional theory in a plane-wave PAW code, using r²SCAN0, a hybrid of r²SCAN with a quarter of exact exchange, with spin. DFT starts from a learned potential's guess (PET-MAD or PET-OMat) where that lies near the starting structure, and from the starting structure too where the guess goes far. A few collinear magnetic orders are tried wherever a moment survives, and the relaxation keeps the starting symmetry unless such an order lowers it. All this is at 0 K, for perfectly ordered crystals, without zero-point energy, spin–orbit coupling, a Hubbard U or long-range dispersion forces. Here r²SCAN relaxes each crystal first and searches its magnetic orders. r²SCAN0 then relaxes it again on a coarser k-mesh, and its energy is corrected to the usual mesh by the change that r²SCAN shows between the two. In HSE06, where we tested it, that leaves an error of about 2 meV per atom in an insulator, and up to 20 in a metal. Where both functionals give a crystal no moments and a gap of over 0.15 eV, and r²SCAN shows that the coarser mesh displaces its structure, that is corrected in the same way."}, "notes": ["r²SCAN0 began from r²SCAN's result, and ran on a coarser k-mesh. Its energy is corrected to the usual mesh by the change that r²SCAN shows between the two, which in a metal leaves it uncertain by 5 to 20 meV per atom."], "caution": "Some of these results are doubtful; see the notes after them.", "structure": {"cell": {"a": 4.27, "c": 5.479}, "sites": [["Pt", "2a", 0, 0, 0], ["Pb", "2c", "1/3", "2/3", 0.25]], "relaxed_in": "r²SCAN0", "starting_structure": "a calculated one from the Materials Project", "before_relaxation": {"space_group": "P6_3/mmc", "cell": {"a": 4.327, "c": 5.525}, "sites": [["Pt", "2a", 0, 0, 0], ["Pb", "2c", "1/3", "2/3", 0.25]]}}, "values": {"volume_Å3_per_atom": 21.63, "density_g_per_cm3": 15.44, "band_gap_eV": 0.0, "magnetic_order": "none"}, "notes_on_the_results": {"notes": ["Relaxed PtPb: space group P6_3/mmc, 4 atoms in the primitive cell, 21.63 Å³ per atom, 15.44 g/cm³", "Neighbours: Pt has 2 Pt at 2.74 Å and 6 Pb at 2.82 Å. Pb has 6 Pt at 2.82 Å. The shortest Pb–Pb distance is 3.69 Å.", "Formation energy: −0.467 eV per atom, from fcc Pt (space group Fm-3m; taken without spin, since in our test a weakly magnetic state that lay 0.09 eV per atom lower on a coarse k-mesh couldn't be kept through a relaxation) and fcc Pb (space group Fm-3m).", "Magnetism: no moments. No lower state with moments came from a search in r²SCAN, or from a start with high spins in r²SCAN0.", "r²SCAN had relaxed the crystal to 22.32 Å³ per atom.", "Band gap (r²SCAN0): none, so it is a metal."], "on_the_method": {"caveats": ["Formation energy: −0.467 eV per atom, from fcc Pt (space group Fm-3m; taken without spin, since in our test a weakly magnetic state that lay 0.09 eV per atom lower on a coarse k-mesh couldn't be kept through a relaxation) and fcc Pb (space group Fm-3m)."]}}, "run_times": {"this_calculation": ["r²SCAN single point, 6 runs (4 atoms): from 4 s (448 k-points, spin-polarised, light settings) to 10 s (3,072 k-points) on 4 vCPUs, summing to 34 s.", "r²SCAN relaxation, 2 runs (4 atoms, 4 steps): 5 s (567 k-points) and 9 s (2,700 k-points) on 4 vCPUs (AMD EPYC).", "r²SCAN0 single point, 3 runs (4 atoms, 294 k-points): from 35 s to 1.8 min (spin-polarised) on 16 vCPUs (Intel Xeon), summing to 3.6 min.", "r²SCAN0 relaxation (4 atoms, 294 k-points, 5 steps): 4.2 min on 16 vCPUs (Intel Xeon).", "Together these used 2.1 vCPU-hours."]}}